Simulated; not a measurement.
{"formula": "CaCoSi", "space_group": "P4/nmm", "property": "orbital make-up of the electronic states", "method": {"name": "r²SCAN+rVV10, with Löwdin's projections of the states", "program": "our DFT code", "known_error": "In our tests on 61 crystals, our DFT code and VASP agreed within 0.05 eV on a centre and 1 point on a share nine times in ten, but another choice of orbitals often changes a share by 10 to 60% of itself, and typically moves a centre by 0.1 eV, or by 0.3 for an early metal's d and 0.7 for a metal's p."}, "notes": ["Our DFT code projects the states on free atoms' orbitals, made orthogonal by Löwdin's method, and our own script averages over energy, so counts and shares are approximate.", "A shell's centre is the mean energy of the middle 80% of its filled states, over all its element's atoms, and its marks are the means around their 10% and 90% points. Its count includes its share of the bonds, so a formally empty shell has one too.", "Energies are from the Fermi level, and states are counted down to −12 eV, or −17 for Si 3p. A shell may have gaps between its marks, so its centre is a mean and needn't be a level. Weight in a distant band can pull a mark far out, and the centre too.", "Densities of states are of both spins, and are converged to about 5%, except beside narrow peaks and in dips. Those at the Fermi level are averaged over about 0.1 eV, so beside a steep edge they take in its tail.", "The rest of the states lies in shells that aren't named, such as most elements' outer s, or in no orbital, as between the atoms. Most metals' empty p shells aren't projected on, so their neighbours' counts and shares take in part of that weight.", "The empty d shell of Ca is projected on for the shares, and not for the counts.", "The d shell of Ca is wide enough to take in part of the neighbours' states, so its weight at the Fermi level can be too high.", "The remaining notes are on the crystal's structure and ground state.", "r²SCAN puts the magnetic metals Cr, Fe and Co too low in energy beside many of their compounds, so one that has been made can seem unstable, most of all where that element is among its competing phases."], "structure": {"origin_choice": 2, "cell": {"a": 3.861, "c": 7.546}, "sites": [["Ca", "2c", 0.25, 0.25, 0.316], ["Co", "2a", 0.75, 0.25, 0], ["Si", "2c", 0.25, 0.25, 0.845]], "relaxed_in": "r²SCAN+rVV10", "starting_structure": "a calculated one from the Materials Project"}, "values": {"filled_shells": {"Co 3d": {"electrons_per_atom": 8.1, "centre_eV": -2.01, "lower_mark_eV": -3.7, "upper_mark_eV": -0.9}, "Si 3p": {"electrons_per_atom": 3.4, "centre_eV": -3.09, "lower_mark_eV": -4.7, "upper_mark_eV": -0.9}}, "states_at_the_fermi_level_per_eV_per_atom": 0.48, "mean_states_per_eV_per_atom_in_ranges_from_the_fermi_level": {"−1.5 to 0 eV": 0.98, "−0.3 to 0 eV": 0.64, "0 to 0.3 eV": 0.42, "0 to 1.5 eV": 0.63}, "shares_at_the_fermi_level_percent": {"Ca 3d": 33, "Co 3d": 31, "Si 3p": 19, "the rest": 17}, "states_at_the_fermi_level_per_eV_per_atom_of_its_element": {"Ca 3d": 0.47, "Co 3d": 0.44, "Si 3p": 0.27}}, "ground_state": {"method": "r²SCAN+rVV10", "program": "our DFT code", "energy_above_hull_meV_per_atom": 19, "magnetic_order": "none"}, "notes_on_the_results": {"notes": ["Within 1.5 eV of the Fermi level the density of states, per eV and atom and averaged over about 0.1 eV, is highest (2.13) at the lower end of that range. Within 1.5 eV of the Fermi level it is lowest (0.36) at −0.55 eV."]}, "run_times": {"this_property": ["Our DFT code, r²SCAN+rVV10 single point with density of states, 2 runs (6 atoms, 405 k-points, 2,601-point k-mesh for the density of states): 5 to 10 s each on 16 vCPUs (AMD EPYC).", "Of these, the runs added for the analysis of the shells used 80 vCPU-seconds.", "Of these, the runs added for the analysis of the Fermi level used 2.7 vCPU-minutes."]}}